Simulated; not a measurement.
{"formula": "Sc4SnBiTe2", "space_group": "P2/m", "property": "optical response and colour of a metal", "method": {"name": "r²SCAN+rVV10", "program": "dft", "known_error": "In our tests on 21 metals, its reflectance near 633 nm missed the measured one by 4 percentage points in the median, but by 19 to 28 in copper, TiN and AuAl₂, and in an earlier test by 38 in VN."}, "notes": ["The spectrum is that of independent particles, without local fields or spin–orbit coupling. The free electrons' damping isn't calculated, but taken as 0.1 eV. The transitions between bands are smeared by 0.1 eV, and their lifetimes, which would smooth peaks and dips, are left out.", "A reflectance is a flat surface's at normal incidence, and the colour is that of its mirror reflection in daylight. They and ε are means over polarisations. The film is free-standing and has that mean ε, and the sunlight is AM1.5G. The sphere is far smaller than the wavelength, and a value for a range is a mean over photon energy.", "The lowest plasmon is taken as the first energy at which ε₁ rises through zero with an ε₂ under 2, or under 5 if that zero is sharp. The strongest peak of energy loss can lie far higher. Over 8 eV ε₁ often grazes zero, so the plasmon can be many eV wide, and another zero could have counted. Its energy hasn't been tested against measurement."], "values": {"unscreened_plasma_energy_of_free_electrons_eV": 3.36, "polarisation_of_plasmon_and_onset": "none, as they are those of the mean ε", "lowest_plasmon_eV": 15.83, "interband_onset_eV": null, "reflectance_percent": {"450 nm": 38, "550 nm": 40, "633 nm": 42, "650 nm": 42}, "permittivity_at_633_nm": {"ε1": 5.3, "ε2": 13}, "interband_ε2": {"0.5 eV": 4.9, "0.75 eV": 8.9, "1 eV": 11, "1.25 eV": 12, "1.5 eV": 14, "2 eV": 13, "3 eV": 11, "5 eV": 8.2}, "colour_CIELAB": {"L*": 70, "a*": 1, "b*": 3, "C*": 3}, "sunlight_absorbed_by_an_opaque_piece_percent": 58, "daylight_through_a_10_nm_film_percent": 35, "width_of_hyperbolic_range_eV": 0.0, "absorption_of_a_small_sphere_in_water_um2_per_um3": {"400 to 700 nm": 15, "700 to 1350 nm": 6.0}, "mean_interband_ε2_from_800_to_2500_nm": 11}, "structure": {"cell": {"a": 7.23, "b": 4.163, "c": 7.242, "beta": 109.29}, "sites": [["Sc", "2m", 0.2456, 0, 0.7583], ["Sc", "2n", 0.2403, 0.5, 0.2389], ["Sn", "1a", 0, 0, 0], ["Bi", "1e", 0.5, 0.5, 0], ["Te", "1f", 0, 0.5, 0.5], ["Te", "1g", 0.5, 0, 0.5]], "relaxed_in": "r²SCAN+rVV10", "starting_structure": "a calculated one from the Alexandria database"}, "ground_state": {"method": "r²SCAN+rVV10", "program": "dft", "energy_above_hull_meV_per_atom": 26, "magnetic_order": "none"}, "notes_on_the_results": {"notes": ["The mean ε₁ first rises through zero at 0.72 eV, but with an ε₂ of 11 that is too damped to count as a plasmon. The lowest zero that is sharp, or has little loss, is the plasmon at 15.83 eV.", "Up to 8 eV, the mean ε₂ of the transitions between bands has local peaks of 15 at 1.7 eV and 7.5 at 6.8 eV. It is already over 1 at 0.3 eV, the lowest energy that is looked at, so no onset is given. A clear window, in which it stays under 1 just above the plasmon, is looked for only where the plasmon lies under 5 eV.", "The absorption of a small sphere of it in water has no strong, clear peak between 0.5 and 5 eV, but rises to 56 μm² per μm³ by 5 eV. The sphere's plasmon needs ε₁ near −3.5 and a small ε₂.", "From 4.53 eV to 5.86 eV, ε₁ is negative for one polarisation and positive for another, and that is the widest of several such stretches. But to count as hyperbolic it has to be larger in size than ε₂ in both, and no such range is 0.05 eV wide. Within that stretch it comes nearest at 5.36 eV, where ε is −1.7 + 7.4i along b and 0.66 + 7.1i perpendicular to the ab plane."]}, "run_times": {"this_property": ["r²SCAN+rVV10 single point with independent-particle optics (8 atoms, 288 k-points, 72-point k-mesh for the optics, 131 bands, k·p interpolation between the k-points): 25 s on 16 vCPUs (AMD EPYC)."]}}